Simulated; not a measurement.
{"molecule": "GaEt", "what": "The cross section and rate for the ionisation of ethylgallium by electrons, with its polarisability, in the gas", "formula": "C2H5Ga", "ligands": {"Et": "ethyl"}, "about": "Each species is calculated as one molecule in vacuum, in its lowest form found. Molecules are chosen to fill series, and some have never been made.", "series": ["The ions of MEt, in the gas", "The ions of GaX, in the gas", "The ions of GaHₙEt, in the gas", "The ions of GaMeₙEt, in the gas", "The ions of GaEtₙ, in the gas", "The ions of GaEtClₙ, in the gas"], "method": {"structure": "The lowest form found of the neutral, a singlet, from starts that the learned potential OrbMol-v2 proposed. It was relaxed in ωB97X-D3(BJ), in PySCF.", "cross_section": "The binary-encounter-Bethe (BEB) model of Kim and Rudd (Phys. Rev. A 50, 3954), a formula with no fitted constant, on the binding and kinetic energies of Hartree–Fock orbitals from PySCF 2.15.1. Those are in def2-TZVP. The level with the largest share (98%) of the orbital that ωB97X-D3(BJ)'s ion lacks is moved to ωB97M-V's vertical ionisation energy, as is any that lies above that, and the others keep Hartree–Fock's energies, which are often too deep. The rates depend strongly on those levels, so they're rougher than the peak. It's the total over all the ions that a collision gives, but leaves out excitation followed by autoionisation. Orbitals of like energies are listed together. Atoms beyond Ne have that basis uncontracted, and SBKJC core potentials, after Huo and Kim (Chem. Phys. Lett. 319, 576). Ionisation from those cores is left out.", "on_G₀W₀'s_levels": "The same sum, on ωB97X-D3(BJ)'s orbitals in that basis, with their binding energies from PySCF's G₀W₀ (density-fitted, by analytic continuation), and with no level moved. Each estimates a band of the photoelectron spectrum, without spin–orbit coupling, though beyond about 20 eV a real band often breaks up into satellites. Levels that DFT puts deeper than 40 eV only keep DFT's energies, and are marked so. A level's make-up is Löwdin's, in the free atoms' orbitals.", "dipole_and_polarisability": "ωB97M-V without its VV10 term, in PySCF, with all electrons in x2c-TZVPPall and diffuse functions. The polarisability is the electronic part alone, from the dipole in small static fields."}, "checks_against_measurements": ["On 13 measured peak cross sections of main-group molecules (etchants, CO2 and halides of Si, Ga, Ge and Sn), BEB on Hartree–Fock's levels is off by a mean of 1.54 Å² (20.6%), and it misses the limits that were set beforehand (20% in values, 50% in their differences, and 85% of those with the right sign). Its mean signed error is -9.8%, and its largest is 3.71 Å². Its differences between related molecules are 38% off, and 10 of the 11 that are clearly not zero have the right sign. On those 13, BEB on G₀W₀'s levels is off by 22.7%, and misses the limits too. On 7 more (alcohols, oxides of nitrogen and C2H2), which are too few to judge, the two are off by 12.5% and 20.6%, or 16.1% and 19.5% with a rough value for SiMe4.", "The rates, and the cross sections away from the peak, aren't checked.", "On 240 measured photoelectron bands up to 20 eV, of 50 small closed-shell molecules with no metal (matched in order), G₀W₀ is off by a mean of 0.24 eV (1.6%) and at most 1.0 eV, which passes the limit of 3% that was set beforehand. On 58 measured first bands of closed shells, many with heavy atoms, G₀W₀ is off by a mean of 0.15 eV (1.3%) and at most 0.5 eV, which passes the limit of 3% that was set beforehand. Radicals' aren't checked.", "On 16 measured polarisabilities (of hydrides, halides, three metallocenes and OsO4), ωB97M-V is off by a mean of 0.31 Å³ (3.6%), which passes the limit of 6% that was set beforehand, as do its trends. It had no case like this one, so this counts as unchecked."], "vertical_ionisation_energy_eV": {"ωB97M-V": 7.6, "PBE0-D3(BJ)": 7.48, "r²SCAN-D4": 7.48, "B2GP-PLYP-D3(BJ)": 7.56, "CCSD(T)": 7.69}, "Hartree–Fock_orbitals_[binding_eV,kinetic_eV,electrons]": [[7.5, 24.8, 2, "moved to the ionisation energy"], [12.5, 25.0, 2], [13.1, 27.7, 2], [13.6, 31.9, 2], [15.7, 24.6, 2], [16.1, 24.1, 2], [22.3, 34.7, 2], [27.2, 38.1, 2], [31.3, 351.4, 10], [122.5, 166.7, 6], [178.5, 88.7, 2], [304.8, 435.9, 4]], "BEB_cross_section_Å²": {"8 eV": 0.116, "10 eV": 0.723, "12 eV": 1.26, "15 eV": 2.32, "20 eV": 4.4, "30 eV": 7.08, "50 eV": 9.11, "70 eV": 9.4, "100 eV": 8.99, "200 eV": 7.08, "500 eV": 4.26, "1000 eV": 2.65}, "its_peak": {"eV": 68, "Å²": 9.4}, "BEB_rate_coefficient_for_Maxwellian_electrons_m³_per_s": {"kT = 2 eV": {"value": 7.4e-16, "with_the_methods'_highest_and_lowest_ionisation_energies": [7e-16, 8.1e-16]}, "kT = 3 eV": {"value": 3.9e-15, "with_the_methods'_highest_and_lowest_ionisation_energies": [3.8e-15, 4.1e-15]}, "kT = 5 eV": {"value": 1.8e-14, "with_the_methods'_highest_and_lowest_ionisation_energies": [1.8e-14, 1.9e-14]}, "kT = 10 eV": {"value": 7.7e-14, "with_the_methods'_highest_and_lowest_ionisation_energies": [7.6e-14, 7.9e-14]}}, "on_G₀W₀'s_levels": {"G₀W₀_levels_[binding_eV,kinetic_eV,electrons,make-up]": [[7.6, 28.8, 2, "33% C 2p, 31% Ga 4p"], [12.1, 25.9, 2, "42% Ga 4s, 36% C 2p"], [12.4, 28.4, 2, "51% C 2p, 47% H 1s"], [12.7, 32.3, 2, "75% C 2p"], [14.7, 24.9, 2, "63% C 2p, 22% H 1s"], [15.1, 24.8, 2, "64% C 2p, 31% H 1s"], [19.9, 37.5, 2, "38% C 2s, 36% H 1s"], [23.8, 79.6, 2, "51% C 2s, 26% H 1s"], [25.6, 305.7, 2, "86% Ga 3d"], [25.9, 354.6, 8, "100% Ga 3d"], [104.6, 165.7, 6, "100% Ga 3p", "DFT's"], [155.5, 87.9, 2, "100% Ga 3s", "DFT's"], [278.9, 435.5, 4, "99% C 1s", "DFT's"]], "BEB_cross_section_Å²": {"8 eV": 0.0934, "10 eV": 0.643, "12 eV": 1.13, "15 eV": 2.37, "20 eV": 4.64, "30 eV": 7.58, "50 eV": 9.73, "70 eV": 10.0, "100 eV": 9.61, "200 eV": 7.63, "500 eV": 4.63, "1000 eV": 2.89}, "its_peak": {"eV": 68, "Å²": 10.0}, "BEB_rate_coefficient_for_Maxwellian_electrons_m³_per_s": {"kT = 2 eV": 7e-16, "kT = 3 eV": 3.8e-15, "kT = 5 eV": 1.9e-14, "kT = 10 eV": 8.1e-14}, "agreement": "Its first level, at 7.64 eV, is 1% above ωB97M-V's vertical ionisation energy. Its peak is 7% above that on Hartree–Fock's levels, and its rate at kT = 3 eV is 2% below theirs."}, "in_ωB97M-V": {"dipole_moment_D": 0.49, "mean_polarisability_Å³": 9.9}, "atoms_in_ωB97X-D3(BJ)_Å": "Ga 0.000 0.000 0.000; C -0.939 1.577 -2.281; C 0.329 0.842 -1.819; H -1.794 0.896 -2.358; H -1.227 2.366 -1.576; H -0.822 2.052 -3.260; H 1.177 1.537 -1.765; H 0.611 0.070 -2.547", "run_times": ["ωB97X-D3(BJ) relaxations of a neutral species, with its vibrations, and its single points in four functionals and with spin–orbit coupling, and its ions at that structure, its Hartree–Fock orbitals and its dipole in small fields, in PySCF (8 atoms): 229 s on 4 vCPUs (AMD EPYC).", "ωB97X-D3(BJ) single points of a neutral and its cation, with the neutral's Hartree–Fock orbitals and G0W0 levels, in PySCF (8 atoms): 32 s on 4 vCPUs (AMD EPYC)."]}